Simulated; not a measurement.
{"formula": "Fr3Rb2IO6", "space_group": "C2/m", "property": "electric field gradients and quadrupole couplings", "method": {"name": "r²SCAN", "program": "dft", "known_error": "In our tests on 74 crystals, 83 quadrupole couplings of various elements lay typically 10% from the measured ones, and within 25% four times in five, though small ones can be far off."}, "notes": ["The gradients are for atoms at rest. Vzz is the tensor's principal value of largest size. A coupling is the size of eQVzz/h, for the isotope's tabulated quadrupole moment Q (Stone, IAEA, INDC(NDS)-0833, 2021). A site's number counts its element's sites in the structure's order.", "Spin–orbit coupling is left out, which can move the gradients at and beside I. In our tests it moved some heavy elements' by next to nothing, and Bi's in Bi₂Se₃ by over half.", "We haven't compared a gradient at Fr1 and Fr2 with measurement, so the known error doesn't cover it.", "The remaining notes are on the crystal's structure and ground state.", "Nearly all the compounds of Fr from which the hull is built are copies of like elements' compounds, so a missing competing phase is likelier than usual.", "The gap in r²SCAN is typically 20 to 30% too narrow, by our tests."], "values": {"sites": {"Fr1": {"Vzz_1e21_V_per_m2": -76.4, "asymmetry": 0.09}, "Fr2": {"Vzz_1e21_V_per_m2": -46.6, "asymmetry": 0.36}, "Rb": {"Vzz_1e21_V_per_m2": 12.0, "asymmetry": 0.17, "isotope": "87Rb", "quadrupole_coupling_size_MHz": 38.7, "highest_NQR_line_MHz": 19.4}, "I": {"Vzz_1e21_V_per_m2": 1.92, "asymmetry": 0.09, "Vzz_axis": "towards a neighbouring O", "isotope": "127I", "quadrupole_coupling_size_MHz": 31.9, "highest_NQR_line_MHz": 9.54}, "O1": {"Vzz_1e21_V_per_m2": 15.0, "asymmetry": 0.01, "isotope": "17O", "quadrupole_coupling_size_MHz": 9.31, "highest_NQR_line_MHz": 2.79}, "O2": {"Vzz_1e21_V_per_m2": 15.5, "asymmetry": 0.02, "isotope": "17O", "quadrupole_coupling_size_MHz": 9.56, "highest_NQR_line_MHz": 2.87}}}, "structure": {"cell": {"a": 6.859, "b": 11.946, "c": 6.836, "beta": 107.77}, "sites": [["Fr", "2a", 0, 0, 0], ["Fr", "4g", 0, 0.3292, 0], ["Rb", "4h", 0, 0.167, 0.5], ["I", "2d", 0, 0.5, 0.5], ["O", "4i", 0.3325, 0, 0.6813], ["O", "8j", 0.1702, 0.3868, 0.6638]], "relaxed_in": "r²SCAN", "starting_structure": "a guess, made by putting other elements into another crystal's structure, with its cell estimated from like compounds, by learned potentials and a fit to DFT's volumes"}, "ground_state": {"method": "r²SCAN", "program": "dft", "energy_above_hull_meV_per_atom": 4, "magnetic_order": "none"}, "notes_on_the_results": {"notes": ["By Löwdin's projections, I's p orbital along the axis of Vzz holds 0.85 electrons, and the two across it 0.84 each on average. These counts move charge from anions to cations, so they compare only between sites with like neighbours, and to about 0.03 electron. In our tests an imbalance of under 0.2 electron followed the gradient poorly."]}, "run_times": {"this_property": ["r²SCAN single point with electric field gradients (12 atoms, 160 k-points): 44 s on 4 vCPUs (Intel Xeon).", "r²SCAN single point (12 atoms, 160 k-points): 70 s on 4 vCPUs (Intel Xeon).", "Together these used 7.6 vCPU-minutes."]}}